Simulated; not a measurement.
{"formula": "Cs3NbBr7", "space_group": "Cm", "property": "Bader charges", "method": {"name": "r²SCAN+rVV10, with Bader's analysis of the density", "program": "our DFT code", "known_error": "In our tests on over 100 crystals, our DFT code's and VASP's mean charges of an element differed by 0.01 e in the median, and by about 0.3 e at most, in perchlorates, where our DFT code's match a calculation with all the electrons."}, "notes": ["Sites are numbered by element in the order of the structure's list, and are given only where an element's atoms differ by 0.05 e or more.", "A Bader charge is not an oxidation state: in a salt it's usually smaller, and in an alloy it also counts how the atoms share the space.", "Our own script averages the atoms' charges, and gives any maximum of the density on a bond between two like atoms of a non-metal or metalloid to those atoms.", "The remaining notes are on the crystal's structure and ground state.", "Without a U, the gap in r²SCAN+rVV10 of a compound with moments on an open d shell can be several times too narrow.", "r²SCAN+rVV10 can choose the wrong magnetic order, or give one to a crystal that really has none."], "caution": "The crystal's structure or ground state is in some doubt; see the notes after the results.", "structure": {"cell": {"a": 9.487, "b": 10.41, "c": 9.261, "beta": 109.51}, "sites": [["Cs", "2a", 0, 0, 0], ["Cs", "4b", 0.0904, 0.2603, 0.5223], ["Nb", "2a", 0.4978, 0, 0.0424], ["Br", "2a", 0.38, 0, 0.2652], ["Br", "2a", 0.601, 0, 0.8163], ["Br", "2a", 0.8865, 0, 0.596], ["Br", "4b", 0.1847, 0.3262, 0.1855], ["Br", "4b", 0.3134, 0.1754, 0.9016]], "relaxed_in": "r²SCAN+rVV10", "starting_structure": "a calculated one from the Alexandria database"}, "values": {"mean_charges_e": {"Cs": 0.85, "Nb": 1.98, "Br": -0.65}, "charges_of_unlike_sites_e": {"Br1": -0.67, "Br2": -0.63, "Br3": -0.82, "Br4": -0.61, "Br5": -0.61}, "mean_basin_volumes_Å3": {"Cs": 39.4, "Nb": 13.4, "Br": 39.5}}, "ground_state": {"method": "r²SCAN+rVV10", "program": "our DFT code", "energy_above_hull_meV_per_atom": 91, "magnetic_order": "ferromagnetic", "kind_of_order_is_decided_in_this_method": false}, "notes_on_the_results": {"notes": ["The basins leave out 5% of the cell, where the density is under 0.001 electrons per bohr³.", "The remaining notes are on the crystal's structure and ground state.", "The magnetic order is undecided, since the lowest states are too close to rank with confidence."]}, "run_times": {"this_property": ["Our DFT code, r²SCAN+rVV10 single point with Bader charges (11 atoms, 96 k-points, spin-polarised): 71 s on 16 vCPUs (Intel Xeon)."]}}